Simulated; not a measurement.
{"property": "migration barrier, by several methods", "host": "HfO2", "host_structure": "polar orthorhombic", "defect": "interstitial Ti", "charge": 2, "unpaired_electrons": 2, "definition": "The highest point of the lowest path that was found on which the guest can travel without end in at least one direction, counted from the defect's lowest form (a form is a relaxed local minimum), at a fixed charge and spin. As for diffusion in equilibrium, the path needn't pass through that form, though a guest that starts there has to get out of it first. The guest may take a host atom's site while that atom stays beside it (within 3.3 Å for the lowest form, unless the path has a lower one, and about 4.7 Å on the way, or 0.3 Å more in the larger cell). It leaves out the energy to form the defect, and any trapping at others. That path is r²SCAN's, for travel along [0 0 1]. A rough first look in r²SCAN tried the charges +4, +3 and +2. This one was taken as the lowest of those over part of the gap. It needn't be the stable one at a given Fermi level.", "in_every_method": "The structures are r²SCAN's, in fixed supercells on the host's r²SCAN lattice, and the other methods' values are at those. A method shares the doubts of those that it builds on. There is no zero-point, thermal or spin–orbit term, and the two functionals have no added dispersion term. The number of unpaired electrons is held. A charged cell has a uniform background, and no correction, which would nearly cancel in a barrier.", "check_against_measurements": "The only measured barriers of interstitials in oxides were of H, Li and He in TiO₂, SnO₂ and In₂O₃. The methods agreed far better with each other than with those. The search can miss a lower form or path, which no later method would mend, and a measured barrier can include trapping or be along a harder direction.", "methods": [{"method": "r²SCAN", "program": "dft", "how": "Plane-wave PAW DFT, on the host's r²SCAN lattice, with the supercell fixed and all atoms free. Forms were relaxed from many starts and joined by climbing-image elastic bands, in r²SCAN at 420 eV, in 96 sites with one mean-value k-point. The search then went on from its low forms and hops in 288 sites with the Γ point. In all it took 311 relaxations and 238 bands in r²SCAN. r²SCAN's barrier is from single points on the deciding structures, at 520 eV with one mean-value k-point. Those runs were made earlier, and aren't among the times below.", "known_error": "It missed 5 measured barriers in oxides by 0.42 eV on average (at worst 1.16 too low).", "doubts": ["Some of these results are doubtful; see the notes after them."], "barrier_eV": 2.77, "notes_on_the_results": {"doubts": ["r²SCAN's barrier changed by +0.40 eV from the smaller supercell to the larger, so it may not be converged in the cell's size.", "If the spin changes on the way, to 0 unpaired electrons, the barrier in r²SCAN could be as low as 2.57 eV. The crossing between the spins wasn't calculated."]}}, {"method": "HSE06", "program": "dft", "how": "r²SCAN's value, plus the change from r²SCAN to HSE06 in self-consistent single points, in 96 sites at 520 eV with one mean-value k-point.", "known_error": "It missed 5 measured barriers in oxides by 0.44 eV on average (at worst 1.17 too low).", "doubts": ["Some of these results are doubtful; see the notes after them."], "barrier_eV": 2.94, "notes_on_the_results": {"doubts": ["In earlier runs, with structures that HSE06 relaxed itself, its barrier was 2.74 eV, so r²SCAN's may not suit this or the later methods."]}}, {"method": "RPA+ on r²SCAN's orbitals", "program": "dft", "how": "r²SCAN's value, plus the change from r²SCAN to exact exchange with random-phase correlation and a local short-range correction, evaluated once on r²SCAN's orbitals. That is for the whole cell of 96 sites at 500 eV, without the cores' correlation, at the one k-point (½, ½, 0).", "known_error": "It missed 5 measured barriers in oxides by 0.47 eV on average (at worst 1.16 too low). Another k-point moved its change by up to 0.24 eV in a test with a small gap, and by 0.03 or less in four others.", "barrier_eV": 2.78, "each_run_with_its_scf": ["95.0 minutes on 60 vCPUs, with 55 GiB", "46.7 minutes on 60 vCPUs, with 55 GiB"]}, {"method": "RPA+ on HSE06's orbitals", "program": "dft", "how": "HSE06's value, plus the change from HSE06 to exact exchange with random-phase correlation and a local short-range correction, evaluated once on HSE06's orbitals. That is for the whole cell of 96 sites at 500 eV, without the cores' correlation, at the one k-point (½, ½, 0).", "known_error": "It missed 5 measured barriers in oxides by 0.47 eV on average (at worst 1.16 too low). Other k-points moved its change by up to 0.05 eV in five hops in Si and Ge.", "barrier_eV": 2.83, "each_run_with_its_scf": ["125.6 minutes on 60 vCPUs, with 76 GiB", "57.2 minutes on 60 vCPUs, with 76 GiB"]}, {"method": "CCSD(T) embedded in RPA+", "program": "dft", "how": "The value in RPA+ on HSE06's orbitals, plus the change when coupled cluster with singles, doubles and perturbative triples replaces it for a region around the defect, in the same cell and at the same k-point. It keeps about 8 to 11 virtual natural orbitals for each occupied one, with an MP2 correction for more. The rest of the crystal stays in RPA+.", "known_error": "It missed 5 measured barriers in oxides by 0.46 eV on average (at worst 1.13 too low). A larger region or more virtual orbitals moved it by up to 0.03 eV in five simple closed-shell hops.", "why_null": "It wasn't run, since a region of whole shells, with all the nearest neighbours of the atoms that change, would have over about 33 occupied orbitals, the limit that was set for these machines' memory.", "barrier_eV": null}], "structures": {"about": "r²SCAN's places in the smaller cell, in Å, of the atoms near the change, at the minimum and then at the saddle, where like atoms are paired by nearness. The saddle needn't lie beside the minimum, so the arrows needn't show a single hop, and an atom's periodic image may be nearer to the guest than the place that is shown.", "unit_cell_ang": [[5.246, 0.0, 0.0], [0.0, 5.03, 0.0], [0.0, 0.0, 5.059]], "supercell_ang": [[10.493, 0.0, 0.0], [5.246, 10.061, 0.0], [5.246, 0.0, 10.118]], "atoms": ["Ti 0.00 0.00 0.00 → 0.83 0.28 0.94", "O 1.15 -1.36 0.93 → 1.25 -1.56 0.70", "O 0.14 1.39 1.46 → -0.06 1.69 1.87", "O 2.87 0.76 1.55 → 2.56 0.71 1.66", "O -1.30 0.90 -1.10 → -1.05 0.66 -0.73", "O 0.63 -1.20 -1.51 → 0.76 -1.26 -1.63", "O 1.33 1.40 -0.92 → 1.41 1.41 -0.75", "O -1.44 -1.36 0.90 → -1.68 -1.60 1.06", "Hf 2.58 -0.27 -0.24 → 2.56 -0.42 -0.66", "Hf -0.77 -0.17 2.54 → -1.12 -0.15 2.57", "Hf -0.37 2.68 -0.33 → -0.43 2.57 -0.27", "Hf -0.32 -2.75 -0.23 → -0.34 -2.64 -0.27", "O 0.67 -1.28 3.52 → 0.62 -1.15 3.33", "Hf 1.93 2.43 2.23 → 1.94 2.60 2.34", "O -1.95 -1.56 -1.55 → -1.88 -1.64 -1.53", "Hf -0.76 -0.27 -2.91 → -0.70 -0.30 -2.80", "O -2.46 0.77 1.60 → -2.61 0.78 1.60", "Hf -3.02 -0.24 -0.25 → -2.95 -0.27 -0.26"]}, "run_times": ["r²SCAN single point, in the DFT code, 2 runs (97 atoms): 35 to 37 s each on 16 vCPUs (AMD EPYC).", "HSE06 single point, in the DFT code, 2 runs (97 atoms): 216 to 252 s each on 16 vCPUs (AMD EPYC).", "RPA+ single point on r²SCAN's orbitals, in the DFT code, 2 runs (97 atoms): 2,802 to 5,698 s each on 60 vCPUs (AMD EPYC, Intel Xeon).", "RPA+ single point on HSE06's orbitals, in the DFT code, 2 runs (97 atoms): 3,434 to 7,540 s each on 60 vCPUs (AMD EPYC, Intel Xeon)."]}